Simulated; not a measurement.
{"formula": "YbFeO3", "space_group": "Pnma", "property": "relaxed structure and ground state", "method": {"name": "B3LYP", "program": "dft", "in_general": "The crystal is relaxed with density functional theory in a plane-wave PAW code, using B3LYP, a hybrid functional that was fitted to molecules, with a fifth of exact exchange, with spin. DFT starts from a learned potential's guess (PET-MAD or PET-OMat) where that lies near the starting structure, and from the starting structure too where the guess goes far. A few collinear magnetic orders are tried wherever a moment survives, and the relaxation keeps the starting symmetry unless such an order lowers it. All this is at 0 K, for perfectly ordered crystals, without zero-point energy, spin–orbit coupling, a Hubbard U or long-range dispersion forces. Here r²SCAN relaxes each crystal first and searches its magnetic orders. B3LYP then relaxes it again on a coarser k-mesh, and its energy is corrected to the usual mesh by the change that r²SCAN shows between the two. In HSE06, where we tested it, that leaves an error of about 2 meV per atom in an insulator, and up to 20 in a metal. Where both functionals give a crystal no moments and a gap of over 0.15 eV, and r²SCAN shows that the coarser mesh displaces its structure, that is corrected in the same way."}, "notes": ["Yb's 4f electrons are in the valence. Functionals often place such levels poorly, and we haven't tested B3LYP on them."], "structure": {"cell": {"a": 5.591, "b": 7.67, "c": 5.273}, "sites": [["Yb", "4c", 0.0694, 0.25, 0.4779], ["Fe", "4a", 0, 0, 0], ["O", "4c", 0.4529, 0.25, 0.6219], ["O", "8d", 0.1952, 0.5632, 0.6933]], "relaxed_in": "B3LYP", "starting_structure": "a measured one from the Crystallography Open Database", "before_relaxation": {"space_group": "Pnma", "cell": {"a": 5.557, "b": 7.57, "c": 5.233}, "sites": [["Yb", "4c", 0.0708, 0.25, 0.4806], ["Fe", "4a", 0, 0, 0], ["O", "4c", 0.4537, 0.25, 0.6169], ["O", "8d", 0.1923, 0.5599, 0.6886]]}}, "values": {"volume_Å3_per_atom": 11.31, "density_g_per_cm3": 8.13, "formation_energy_eV_per_atom": -2.601, "band_gap_eV": 3.26, "least_direct_gap_eV": 3.26, "magnetic_order": "antiferromagnetic", "net_spin_moment_μB_per_formula_unit": 0.0, "largest_atomic_spin_moment_μB": 3.92}, "measured": ["Measured at an unlisted temperature: a = 5.557 Å, b = 7.570 Å and c = 5.233 Å (Marezio et al., Acta Crystallographica B 26, 2008, 1970; COD 2107089). The relaxed volume is 2.7% larger. In the measured cell, the relaxed fractional coordinates put every atom within 0.04 Å of its measured place."], "notes_on_the_results": {"notes": ["Relaxed YbFeO₃: space group Pnma, 20 atoms in the primitive cell, 11.31 Å³ per atom, 8.13 g/cm³", "Neighbours: Yb has 8 O at 2.21 to 2.75 Å [1 more O at 3.23 Å]. Fe has 6 O (2 at 2.01 and 4 at 2.04 Å) [FeO₆ octahedron]. O1 has 2 Fe at 2.04 Å and 2 Yb at 2.21 and 2.27 Å. O2 has 2 Fe at 2.01 and 2.04 Å (143° apart) and 3 Yb (1 at 2.25, 1 at 2.46 and 1 at 2.75 Å). The shortest Yb–Fe distance is 3.08 Å, Yb–Yb 3.69 Å and Fe–Fe 3.83 Å.", "Formation energy: −2.601 eV per atom, from fcc Yb (space group Fm-3m), ferromagnetic bcc Fe (space group Im-3m) and O₂ molecules.", "Magnetism: undecided, since the lowest states are too close to rank with confidence. One has a net moment of 1.0 μB per formula unit, and the results here are for another, which is antiferromagnetic, with no net moment. That doubt is from r²SCAN's search. Fe spins are opposed in all of the Fe–Fe pairs at 3.84 Å and in none at 5.27 Å. Yb spins are parallel out to 3.69 Å, and opposed in all of the Yb–Yb pairs at 3.92 Å and in none at 4.01 Å. The pairs of Fe spins that O bridges at over 140° are Fe–O–Fe at 3.84 Å (140 to 143°), all opposed. The moments within atomic spheres, whose radii are about 0.4 of each atom's shortest bond and so grow with it, are Yb ±0.98, Fe ±3.92 μB. r²SCAN searched the magnetic orders from 38 collinear starts, and its best with opposed spins was then relaxed in B3LYP, as were parallel spins. In B3LYP it lies 103 meV per Yb or Fe atom below them. In r²SCAN itself, the best order with opposed spins lies 105 meV per Yb or Fe atom below parallel spins. The parallel state has little or no gap there.", "r²SCAN had relaxed the crystal to 10.94 Å³ per atom.", "Band gap (B3LYP): 3.26 eV, direct, at the zone-boundary point k = (0, 0.5, 0.5). The conduction bands are as low at the zone-boundary point k = (0, 0, 0.5), to within 0.01 eV. On this structure r²SCAN's gap is 0.19 eV, and direct, at the zone-boundary point k = (0, 0, 0.5). Here k is in the reciprocal axes of the conventional cell."]}, "run_times": {"this_calculation": ["r²SCAN single point, 7 runs (20 atoms): from 25 s (90 k-points, light settings) to 6.9 min (90 k-points, spin-polarised, light settings) on 4 vCPUs, summing to 20 min.", "r²SCAN single point, 45 runs (spin-polarised): from 44 s to 41 min (both of those: 20 atoms, 90 k-points, light settings) on 16 vCPUs, summing to 5.1 h.", "r²SCAN relaxation, 4 runs (20 atoms, spin-polarised): from 3.1 min (200 k-points, 8 steps) to 37 min (90 k-points, 8 steps) on 16 vCPUs, summing to 59 min.", "r²SCAN single point, with its SCF unconverged (20 atoms, 90 k-points, spin-polarised, light settings): 11 min on 16 vCPUs (Intel Xeon).", "r²SCAN single point, with its SCF unconverged (20 atoms, 54 k-points, spin-polarised): 4.4 min on 4 vCPUs (AMD EPYC).", "r²SCAN relaxation, with its SCF unconverged, 2 runs (20 atoms, 90 k-points, spin-polarised): 2.9 to 4.1 min each on 16 vCPUs.", "B3LYP single point, 5 runs (20 atoms, spin-polarised): from 12 min to 57 min (both of those: 54 k-points) on 16 vCPUs, summing to 2.4 h.", "PBEsol+U single point, 4 runs (20 atoms, spin-polarised): from 43 s (18 k-points) to 69 s (12 k-points) on 4 vCPUs (Intel Xeon), summing to 3.7 min.", "PBEsol+U search for the lowest filling of the orbitals, 2 runs (20 atoms, spin-polarised, light settings): 70 s (12 k-points) and 99 s (18 k-points) on 4 vCPUs (Intel Xeon).", "B3LYP relaxation, 2 runs (20 atoms, 54 k-points, spin-polarised): 2.6 h (7 steps) and 2.8 h (6 steps) on 16 vCPUs (Intel Xeon).", "r²SCAN single point with band energies, 3 runs (20 atoms, 180 k-points, spin-polarised): from 12 min (bands at 10 k-points) to 19 min (bands at 181 k-points) on 16 vCPUs, summing to 46 min.", "B3LYP single point with band energies (20 atoms, 32 k-points, bands at 3 k-points, spin-polarised): 16 min on 16 vCPUs (AMD EPYC).", "Together these used 245 vCPU-hours."]}}